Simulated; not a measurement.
{"formula": "CuGaO2", "space_group": "R-3m", "property": "point defect", "of": {"defect": "O vacancy"}, "method": {"name": "r²SCAN supercell at one k-point, searched from several starting structures in PBEsol, corrected for its size, and set against HSE06's band edges", "program": "VASP 6.6.1, with our DFT code for the band edges and the permittivity, and pydefect 0.10.1 for the correction", "known_error": "Seven anion vacancies' levels were 0.6 eV from measured ones on average; formation energies were 0.5 eV off for Schottky and Frenkel pairs, nearly all in halides, and a like calculation of neutral oxygen vacancies was 0.8 eV off."}, "notes": ["Charges from +2 to 0 were calculated, in a supercell of 80 atoms whose images lie 10.3 Å apart. There, at one mean-value k-point, away from Γ, VASP relaxed seven defect structures with PBEsol, and then, with r²SCAN, the best at each charge that the defect held. A relaxation stops, often at its first step in the second functional, once it is predicted to gain under 4 meV more in the first or 8 meV in the second, and that gain is counted. One that runs out of steps may have up to 50 meV left. The size correction (after Kumagai and Oba) uses a static permittivity of 6.9 to 11.3 by axis.", "O₂ is taken as no richer than at 1000 K and 1 bar, and all else is at 0 K.", "The remaining notes are on the crystal's structure and ground state.", "r²SCAN puts Cu's and Ag's filled d levels too high, so such a compound's gap is typically 0.8 to 1.5 eV too narrow, and can close."], "caution": "Some of these results are doubtful; see the notes after them.", "values": {"host_band_gap_eV": 2.45, "stable_charges": [2, 1, 0], "further_charges_may_be_stable": true, "transition_levels": [{"charges": "+2/+1", "above_valence_band_eV": 0.4, "below_conduction_band_eV": 2.05}, {"charges": "+1/0", "above_valence_band_eV": 0.7, "below_conduction_band_eV": 1.75}], "formation_energy_with_fermi_level_at_valence_band_top_eV": {"+2": 2.2, "+1": 2.6, "0": 3.3}, "formation_energy_with_fermi_level_in_mid_gap_eV": 3.3, "growth_for_these_energies": {"favours_the_defect": "most", "chemical_potentials_from_elements_at_0_K_eV": {"O": -1.64}, "in_equilibrium_with": ["elemental Cu", "solid Ga₂O₃ from the Materials Project"]}, "opposite_growth": {"chemical_potentials_from_elements_at_0_K_eV": {"O": -1.44}, "in_equilibrium_with": ["solid CuO from the Materials Project", "solid Ga₂O₃ from the Materials Project"], "adds_to_formation_energy_eV": 0.2}, "unpaired_electrons": {"+2": 0, "+1": 1, "0": 0}, "capture_of_a_carrier": {"charge_before": 1, "captures": "electron", "zero_phonon_line_eV": 1.75, "relaxation_energy_eV": 0.56, "mean_phonon_energy_meV": 35, "huang_rhys_factor": 15.9, "classical_barrier_to_nonradiative_capture_eV": 0.63, "emission_peak_if_radiative_eV": 1.19, "emission_width_at_300_K_eV": 0.43}}, "structure": {"cell": {"a": 2.966, "c": 17.149}, "sites": [["Cu", "3a", 0, 0, 0], ["Ga", "3b", 0, 0, 0.5], ["O", "6c", 0, 0, 0.1079]], "relaxed_in": "r²SCAN", "starting_structure": "a calculated one from the Materials Project"}, "ground_state": {"method": "r²SCAN", "program": "our DFT code", "energy_above_hull_meV_per_atom": 0, "magnetic_order": "none"}, "notes_on_the_results": {"notes": ["Aligned by the mean electrostatic potential, HSE06's valence-band top lies 0.83 eV below r²SCAN's, and its conduction-band bottom 0.31 eV above r²SCAN's, whose gap is 1.31 eV with the supercell's settings. Unless it is said below, a deep level stays put while those edges move, so its depth changes by that edge's shift.", "At a charge of +2, its nearest Cu (at first 1.85 Å away) moves about 0.05 Å inwards, and its 3 nearest Ga (at first 1.99 Å away) move about 0.2 Å outwards. At a charge of +1, with one unpaired electron and 45% of the atoms' spin on seven Cu, its nearest Cu (at first 1.85 Å away) moves about 0.2 Å inwards, and its 3 nearest Ga (at first 1.99 Å away) move about 0.1 Å outwards. At a charge of 0, its nearest Cu (at first 1.85 Å away) moves about 0.4 Å inwards, and its 3 nearest Ga (at first 1.99 Å away) move about 0.05 Å inwards.", "At a charge of +1 the defect can capture an electron from the conduction-band bottom, which frees 1.75 eV. The atoms then move, by 3.3 amu^½ Å in mass-weighted distance, and give 0.56 eV to phonons, so the emission peaks at 1.19 eV. Of that relaxation, 0.15 eV is the correction for the cell's size, mostly for the ions' polarisation beyond it. The motion and its forces are only those within the cell. By the forces that set off that motion, the phonons' mean energy is 35 meV, and so the Huang–Rhys factor is 16. That makes the band 0.33 eV wide at half its height in the cold, and 0.43 eV at 300 K. The two states' parabolas cross 0.63 eV up, which is the classical barrier to capture without light. Any error in HSE06's gap passes into these energies. Stiff modes rule the phonons' mean energy, so the Huang–Rhys factor is a lower bound. In our tests in GaN, this method's emission peaks were 0.15 to 0.9 eV too low.", "No run was made at a negative charge, since the search stops where PBEsol shows no level of the defect's own for more electrons, so such a state isn't ruled out.", "The level (+2/+1) lies inside r²SCAN's own valence band, and would leave the gap if it moved with that edge to HSE06's. The level (+1/0) lies inside r²SCAN's own valence band, and would leave the gap if it moved with that edge to HSE06's. HSE06 often makes so wide a gap too narrow, by a few tenths of an eV or, in the widest, by over 2 eV, so levels may lie further from one edge or both than is given, and one just inside the true gap may be missed. The edges' error also passes into the formation energies of charged states, and of those with a shallow or localised carrier."]}, "run_times": {"this_property": ["Our DFT code, r²SCAN single point (4 atoms, 256 k-points): 2 s on 4 vCPUs (AMD EPYC).", "Our DFT code, HSE06 single point with band energies (4 atoms, 432 k-points, bands at 2 k-points): 19 s on 16 vCPUs (AMD EPYC).", "Our DFT code, r²SCAN single point with band energies (4 atoms, 400 k-points, bands at 4 k-points): 3 s on 4 vCPUs (AMD EPYC).", "Our DFT code, r²SCAN DFPT Γ-point phonons, permittivity and Born charges with their ground state (4 atoms, 432 k-points, further k-points of its own for the field's response): 21 s on 4 vCPUs (AMD EPYC).", "pydefect, finite-size charge corrections, 7 runs: 2 to 3 s each on 4 vCPUs (AMD EPYC), summing to 15 s.", "Its runs, timed or not, include those on the perfect crystal, and any on an element, but not those behind its hull of competing phases."]}}